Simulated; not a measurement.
{"formula": "SrAl3", "space_group": "P6_3/mmc", "property": "Bader charges", "method": {"name": "r²SCAN, with Bader's analysis of the density", "program": "our DFT code", "known_error": "In our tests on over 100 crystals, our DFT code's and VASP's mean charges of an element differed by 0.01 e in the median, and by about 0.3 e at most, in perchlorates, where our DFT code's match a calculation with all the electrons."}, "notes": ["Sites are numbered by element in the order of the structure's list, and are given only where an element's atoms differ by 0.05 e or more.", "A Bader charge is not an oxidation state: in a salt it's usually smaller, and in an alloy it also counts how the atoms share the space.", "Our own script averages the atoms' charges, and gives any maximum of the density on a bond between two like atoms of a non-metal or metalloid to those atoms.", "Electrons between the atoms, as in an electride, count as an atom's unless the density has a maximum there."], "caution": "The crystal's structure or ground state is in some doubt; see the notes after the results.", "values": {"mean_charges_e": {"Sr": 1.23, "Al": -0.41}, "charges_of_unlike_sites_e": {"Sr1": 1.29, "Sr2": 1.2, "Al1": -0.48, "Al2": -0.43, "Al3": -0.51, "Al4": -0.38}, "mean_basin_volumes_Å3": {"Sr": 19.5, "Al": 22.8}}, "structure": {"cell": {"a": 5.779, "c": 18.229}, "sites": [["Sr", "2c", "1/3", "2/3", 0.25], ["Sr", "4f", "1/3", "2/3", 0.0374], ["Al", "2a", 0, 0, 0], ["Al", "2b", 0, 0, 0.25], ["Al", "2d", "1/3", "2/3", 0.75], ["Al", "12k", 0.1686, 0.3372, 0.63]], "relaxed_in": "r²SCAN", "starting_structure": "a calculated one from the Alexandria database"}, "ground_state": {"method": "r²SCAN", "program": "our DFT code", "energy_above_hull_meV_per_atom": 43, "magnetic_order": "none"}, "notes_on_the_results": {"notes": ["The remaining notes are on the crystal's structure and ground state.", "Learned potentials relaxed some other structures of this formula and put them higher, and DFT didn't calculate them, so one may still be lower."]}, "run_times": {"this_property": ["Our DFT code, r²SCAN single point with Bader charges (24 atoms, 243 k-points): 14 s on 16 vCPUs (AMD EPYC)."]}}